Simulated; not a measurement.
{"film": "amorphous WO₃", "guest": "Mo", "charge": "+4", "method": "Plane-wave PAW DFT in our DFT code, at Γ, in fixed periodic cells with one added atom of the guest. Many starts were proposed by a learned potential, and r²SCAN found every structure here, with a cutoff of 330 eV, coarse grids and a held total spin. Energies are single points at those structures, with a free spin and the program's search for lower electronic states, in r²SCAN, r²SCAN+rVV10 and PBEsol at 570 eV, and in HSE06 and DD-PBE0 at 510 eV. (The cutoffs are smooth, and the program's warnings quote their upper ends, 10% higher.) Another method may prefer another site, spin or path than r²SCAN's. DD-PBE0 is PBE0 with 1/ε∞ of exact exchange, here 0.29. A full shell with a wide gap was tested for a magnetic state only in r²SCAN. There is no spin–orbit coupling, and no thermal or zero-point term. A cell's highest filled and lowest empty Kohn–Sham levels are given where they lie at the guest, shifted for its images, which can put them outside the gap.", "cells": "The film is modelled by 6 periodic cells, with no surface, which were chosen from 7 for a low energy and a wide gap. First the learned potential PET-MAD-S 1.6 quenched them from the melt at a median rate of about 70 K/ps, with springs to keep hot anions from pairing. r²SCAN, in an earlier build of our DFT code, then aged each by keeping whichever of over 100 local disturbances lowered it, and r²SCAN+rVV10 relaxed it to zero stress. The cells that are wide enough to use are open ones, with large voids and many terminal O. This record uses 2 of them.", "check_against_measurements": "This film and charge haven't been checked. In the method's main check, which it missed, singly charged ions' barriers in SiO₂ and As₂Se₃ were about a quarter too low. Six looser comparisons were from 56% too low to 31% too high, and four disputed or doubtful measurements were missed by factors of 2 to 9.", "known_errors": "Cells' barriers scatter by a median 21% of their mean. A missed chain leaves a barrier too high, and a missed site too low. Searched twice as hard from another seed, 11 barriers under 2.8 eV moved by a mean of 7% (37% at worst). Higher ones are usually too high: 11 moved by a mean of 12% (39% at worst), mostly downwards. The RPA, at r²SCAN's structures, differed from 113 full shells' barriers by a mean of 4%, and VASP's r²SCAN from 14 barriers by 1%. In cells four times as large, 9 barriers at charge +1 moved by a mean of 1.4%, and 3 other saddles weren't found again. Real films have rarer and deeper traps, and other defects, than a few small cells do.", "film_alone": {"atoms_in_a_cell": {"O": 81, "W": 27}, "density_g_per_cm3": 5.0, "gap_at_Γ_eV": {"r²SCAN": 2.71, "r²SCAN+rVV10": 2.71, "PBEsol": 2.35, "HSE06": 3.7, "DD-PBE0": 4.81}}, "definitions": "A cell's barrier is the highest top on the lowest chain of hops found that takes the guest from its lowest site to a site at least 10 Å away, and counts from the lowest site. The search, in r²SCAN, pulled the guest from the low sites in many directions, ran elastic bands between some of them, converged the saddles that mattered, and relaxed to both sides of each. The other methods were run only at the first site and r²SCAN's one or two highest tops, so they can miss their own highest. It's that atom's own barrier, with no field and no other defect. The charge is the whole cell's, and the barrier has no correction for its images. The film's strain energy is that of its atoms as they stand, with the guest taken away, over the untouched film. Its lasting change compares the last site with the first, each emptied and relaxed. Two of the film's atoms count as bonded up to 0.33 Å over their covalent radii's sum, unless both are Si, Ge, B or P and they share two or more N, O or C neighbours. A bond is listed as broken or made only if their distance also changes by over 0.5 Å, and a metal's contacts with metals, Si or Ge aren't listed.", "methods_spread_percent_of_r²SCAN's": 13, "methods_agree_on_the_cells'_order": true, "by_cell": {"cell 1": {"search": "13 paths that a learned potential proposed, 772 pulls and 21 bands met 640 sites and 77 converged saddles, in 54,145 force calls, of which the last 7,847 gained little or nothing. It had gone on from a lower site that was found after it first ended.", "r²SCAN": {"lowest_site": {"film's_bonds_changed": {"broken": {"W–O": 16}, "made": {"W–O": 13}}, "neighbours_Å": "O 1.75, O 1.77, O 1.80, O 1.81", "guest's_Bader_charge_e": 2.78, "cell's_moment_μB": 2.0, "guest's_Hirshfeld_moment_μB": 0.11, "film's_strain_energy_eV": 10.6, "atoms_within_3.6_Å_of_the_guest_xyz": "O 1.28 0.29 1.16; O -1.02 -1.26 0.71; O 0.75 -0.51 -1.55; O -1.04 1.48 -0.01; O -2.12 0.59 2.22; O -2.09 0.09 -2.46; O 2.15 -2.46 -0.48; W -2.44 -1.33 2.17; W -2.43 2.20 1.35"}, "highest_top": {"distance_from_the_lowest_site_Å": 6.7, "film's_bonds_changed_since_then": {"broken": {"W–O": 1}, "made": {"W–O": 2}}, "neighbours_Å": "O 1.63, O 2.03, O 2.12, O 2.54", "guest's_Bader_charge_e": 2.19, "cell's_moment_μB": 2.0, "guest's_Hirshfeld_moment_μB": 1.74, "highest_filled_level": {"over_the_film's_valence_edge_eV": 1.24, "share_on_the_guest": 0.63}, "film's_strain_energy_eV": 7.38, "atoms_within_3.6_Å_of_the_guest_xyz": "O -0.68 0.37 1.44; O 0.11 1.63 -1.20; O -0.69 -1.97 -0.37; O 2.31 0.78 0.71; O -3.10 0.57 -1.00"}, "hops": [{"top_eV": 2.72, "top_is": "the highest point of a pull or a band, as no saddle converged", "neighbours_at_the_top_Å": "O 1.78, O 1.90, O 2.00, O 2.14", "next_site_eV": 0.97, "neighbours_there_Å": "O 1.64, O 1.96, O 2.00, O 2.02, O 2.04", "guest_moves_Å": 3.9, "film's_largest_move_Å": 2.9, "lesser_sites_passed": 3}, {"top_eV": 2.22, "top_is": "the highest point of a pull or a band, as no saddle converged", "neighbours_at_the_top_Å": "O 1.67, O 1.98, O 2.03, O 2.12", "next_site_eV": 0.87, "neighbours_there_Å": "O 1.66, O 1.98, O 1.98, O 2.00, O 2.02", "guest_moves_Å": 3.7, "film's_largest_move_Å": 4.9, "lesser_sites_passed": 3}, {"top_eV": 2.54, "neighbours_at_the_top_Å": "O 1.65, O 1.90, O 1.97, O 2.00, O 2.58", "next_site_eV": 0.76, "neighbours_there_Å": "O 1.66, O 1.81, O 1.88, O 1.88", "guest_moves_Å": 4.5, "film's_largest_move_Å": 4.3, "lesser_sites_passed": 3}, {"top_eV": 1.78, "top_is": "the highest point of a pull or a band, as no saddle converged", "neighbours_at_the_top_Å": "O 1.66, O 1.82, O 1.95, O 1.98", "next_site_eV": 0.05, "neighbours_there_Å": "O 1.65, O 1.93, O 1.94, O 1.98, O 2.07", "guest_moves_Å": 0.9, "film's_largest_move_Å": 3.0}, {"top_eV": 2.56, "neighbours_at_the_top_Å": "O 1.64, O 1.94, O 2.01, O 2.64", "next_site_eV": 1.32, "neighbours_there_Å": "O 1.64, O 1.96, O 2.00, O 2.04, O 2.11", "guest_moves_Å": 3.3, "film's_largest_move_Å": 3.1, "lesser_sites_passed": 1}, {"top_eV": 2.88, "neighbours_at_the_top_Å": "O 1.63, O 2.03, O 2.12, O 2.54", "next_site_eV": 1.21, "neighbours_there_Å": "O 1.65, O 1.96, O 1.99, O 2.04, O 2.17", "guest_moves_Å": 7.6, "film's_largest_move_Å": 6.6, "lesser_sites_passed": 5}], "film's_bonds_changed_at_the_end": {"broken": {"W–O": 1}, "made": {"W–O": 2}}, "lasting_change_in_the_film_eV": 0.0}}, "cell 2": {"search": "298 pulls and 10 bands met 226 sites and 14 converged saddles, in 18,592 force calls, of which the last 4,863 gained little or nothing.", "r²SCAN": {"lowest_site": {"film's_bonds_changed": {"broken": {"W–O": 6}, "made": {"W–O": 4}}, "neighbours_Å": "O 1.65, O 1.97, O 1.98, O 2.04, O 2.06, O 2.63", "guest's_Bader_charge_e": 2.59, "cell's_moment_μB": 2.0, "guest's_Hirshfeld_moment_μB": 0.76, "film's_strain_energy_eV": 8.77, "atoms_within_3.6_Å_of_the_guest_xyz": "O -0.78 1.45 -0.09; O -0.87 -1.14 1.36; O 1.61 -0.09 -1.14; O -1.12 -0.90 -1.45; O 1.28 0.47 1.54; O 1.19 -2.33 -0.25; W 2.89 -1.34 -0.76; W 1.15 1.25 3.17"}, "highest_top": {"distance_from_the_lowest_site_Å": 6.3, "film's_bonds_changed_since_then": {"broken": {"W–O": 3}, "made": {"W–O": 4}}, "neighbours_Å": "O 1.64, O 2.02, O 2.02", "guest's_Bader_charge_e": 2.15, "cell's_moment_μB": 2.0, "guest's_Hirshfeld_moment_μB": 1.9, "highest_filled_level": {"over_the_film's_valence_edge_eV": 0.65, "share_on_the_guest": 0.72}, "film's_strain_energy_eV": 8.19, "atoms_within_3.6_Å_of_the_guest_xyz": "O -1.55 0.38 -0.35; O 0.79 -1.83 0.33; O 1.32 1.23 0.91; O 0.11 -0.59 -2.82; O 3.24 -0.67 0.83; W 2.51 -2.27 0.67; W 3.12 1.46 0.90"}, "hops": [{"top_eV": 2.57, "neighbours_at_the_top_Å": "O 1.75, O 1.87, O 1.91", "next_site_eV": 0.43, "neighbours_there_Å": "O 1.91, O 1.94, O 1.96, O 2.02, O 2.13, O 2.24", "guest_moves_Å": 0.4, "film's_largest_move_Å": 1.2, "lesser_sites_passed": 2}, {"top_eV": 1.74, "neighbours_at_the_top_Å": "O 1.88, O 1.93, O 1.98, O 2.01, O 2.06", "next_site_eV": 0.46, "neighbours_there_Å": "O 1.93, O 1.95, O 1.96, O 2.01, O 2.14, O 2.20", "guest_moves_Å": 0.0, "film's_largest_move_Å": 2.8}, {"top_eV": 3.36, "top_is": "the highest point of a pull or a band, as no saddle converged", "neighbours_at_the_top_Å": "O 1.78, O 1.80, O 2.02", "next_site_eV": 1.12, "neighbours_there_Å": "O 1.66, O 1.84, O 1.85, O 1.88", "guest_moves_Å": 3.5, "film's_largest_move_Å": 3.2, "lesser_sites_passed": 2}, {"top_eV": 2.75, "top_is": "the highest point of a pull or a band, as no saddle converged", "neighbours_at_the_top_Å": "O 1.66, O 1.98, O 2.12, O 2.14, O 2.41", "next_site_eV": 1.08, "neighbours_there_Å": "O 1.64, O 1.90, O 2.03, O 2.04, O 2.08", "guest_moves_Å": 2.1, "film's_largest_move_Å": 1.8, "lesser_sites_passed": 1}, {"top_eV": 3.51, "neighbours_at_the_top_Å": "O 1.64, O 2.02, O 2.02", "next_site_eV": 1.1, "neighbours_there_Å": "O 1.64, O 1.95, O 2.01, O 2.04, O 2.08", "guest_moves_Å": 7.0, "film's_largest_move_Å": 5.8, "lesser_sites_passed": 3}, {"top_eV": 2.76, "top_is": "the highest point of a pull or a band, as no saddle converged", "neighbours_at_the_top_Å": "O 1.70, O 1.95, O 2.02, O 2.13, O 2.19, O 2.28", "next_site_eV": 1.38, "neighbours_there_Å": "O 1.64, O 1.95, O 1.99, O 2.05, O 2.12", "guest_moves_Å": 1.3, "film's_largest_move_Å": 1.5, "lesser_sites_passed": 1}], "film's_bonds_changed_at_the_end": {"broken": {"W–O": 4}, "made": {"W–O": 5}}, "lasting_change_in_the_film_eV": -0.57}}}, "doubts": ["Some of these results are doubtful; see the notes after them."], "notes_on_the_results": {"doubts": ["At the lowest site in cell 1, in r²SCAN, r²SCAN+rVV10, PBEsol, HSE06 and DD-PBE0, an electron lies in the film, away from the guest.", "In cell 1 the guest leaves the film damaged, so a lower way probably exists, which may be a collective one.", "At the lowest site in cell 2, in r²SCAN, r²SCAN+rVV10, PBEsol, HSE06 and DD-PBE0, an electron lies in the film, away from the guest."]}, "run_times": ["further relaxations at one charge, in r²SCAN at the searches' cutoff, in our DFT code, 2 runs (109 atoms): 5,415 to 7,968 s each on 16 vCPUs (AMD EPYC, Intel Xeon).", "a stretch of the search for hops, in r²SCAN at the searches' cutoff, in our DFT code, 8 runs (109 atoms): 747 to 4,243 s each on one H100.", "searches for saddles and their ends with a learned potential, and not DFT, 6 runs (109 atoms): 883 to 1,223 s each on one shared H100.", "saddles from proposed paths, in r²SCAN at the searches' cutoff, in our DFT code, 2 runs (109 atoms): 316 to 590 s each on one H100.", "relaxations of the film with the guest taken out, in r²SCAN at the searches' cutoff, in our DFT code, 3 runs (108 atoms): 473 to 1,635 s each on 4 vCPUs (AMD EPYC 9755).", "single points in r²SCAN, with the search for lower states, in our DFT code, 9 runs (108 to 109 atoms): 301 to 4,551 s each on 8 vCPUs (AMD EPYC 9755, Intel Xeon).", "single points in r²SCAN, then r²SCAN+rVV10, then PBEsol, with the search for lower states, in our DFT code, 6 runs (109 atoms): 497 to 1,200 s each on 8 vCPUs (AMD EPYC 9755, Intel Xeon).", "single points in HSE06, then DD-PBE0, with the search for lower states, in our DFT code, 6 runs (109 atoms): 36 to 56 s each on one H100."]}